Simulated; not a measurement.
{"formula": "CoRh3", "space_group": "P-6m2", "property": "plasma frequency and Fermi velocity", "method": {"name": "r²SCAN", "program": "The DFT code and BoltzTraP2 26.3.1", "known_error": "In our tests on 28 metals, its plasma frequencies missed the measured ones by 13% in the median and were mostly too high, most of all in the magnets Fe and FeSn, at 1.7 and 2.6 times the measured."}, "notes": ["BoltzTraP2 interpolated the bands from 1085 irreducible k-points. The sums over the Fermi surface are at 300 K, without spin–orbit coupling. The plasma frequency is Drude's, unscreened. All electrons are taken to have one mean free path λ, which isn't calculated. Correlations that make electrons heavier are left out.", "These are the figures of the magnetic order that is given, and can change much with that order.", "The remaining notes are on the crystal's structure and ground state.", "r²SCAN puts the magnetic metals Cr, Fe and Co too low in energy beside many of their compounds, so one that has been made can seem unstable, most of all where that element is among its competing phases.", "r²SCAN can give a metal moments that are too large, or that the real one lacks, and can choose the wrong order."], "caution": "The crystal's structure or ground state is in some doubt; see the notes after the results.", "values": {"plasma_frequency_eV": 5.79, "rms_fermi_velocity_1e5_m_per_s": 3.84, "resistivity_times_mean_free_path_1e-16_ohm_m2": 6.59, "lowest_plasma_frequency_eV": 3.36, "highest_plasma_frequency_eV": 6.68, "resistivity_times_mean_free_path_along_best_axis_1e-16_ohm_m2": 5.13, "resistivity_times_mean_free_path_along_worst_axis_1e-16_ohm_m2": 15.3}, "structure": {"cell": {"a": 2.673, "c": 8.534}, "sites": [["Co", "1a", 0, 0, 0], ["Rh", "1b", 0, 0, 0.5], ["Rh", "2h", "1/3", "2/3", 0.2391]], "relaxed_in": "r²SCAN", "starting_structure": "a calculated one from the Alexandria database"}, "ground_state": {"method": "r²SCAN", "program": "dft", "energy_above_hull_meV_per_atom": 42, "magnetic_order": "antiferromagnetic"}, "notes_on_the_results": {"notes": ["The plasma frequency is 6.68 eV in the ab plane and 3.36 along c, with a root mean square of 5.79. On their own k-mesh, these sums have 1.15 states per eV and atom at the Fermi level.", "The resistivity times λ is 5.13 × 10⁻¹⁶ Ω m² in the ab plane and 15.3 along c, with a harmonic mean of 6.59.", "The remaining notes are on the crystal's structure and ground state.", "Another structure of this formula, one built by analogy with a form of FeRh₃, in space group P6_3/mmc, lies 26 meV per atom below the crystal."]}, "run_times": {"this_property": ["r²SCAN single point with band energies, 9 runs (8 atoms, 972 k-points, spin-polarised): from 21 s (bands at 66 k-points) to 78 s (bands at 361 k-points) on 16 vCPUs (Intel Xeon), summing to 8.6 min.", "BoltzTraP2, band interpolation and Boltzmann transport, 4 runs (8 atoms, 38 bands): from 15 s (66 irreducible k-points) to 32 s (1,085 irreducible k-points) on 4 vCPUs (AMD EPYC), summing to 86 s.", "Together these used 2.4 vCPU-hours."]}}